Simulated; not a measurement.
{"formula": "ZnTa2O6", "space_group": "Pbcn", "property": "point defect", "of": {"defect": "Zn on Ta's site", "site": ["Ta", "4c", 0, 0.7802, 0.25]}, "method": {"name": "HSE06 supercell at one k-point, with the atoms held where r²SCAN left them after a search in PBEsol, and corrected for its size", "program": "VASP 6.6.1, with our DFT code for the band gap and the permittivities, and pydefect 0.10.1 for the correction", "known_error": "This sort of defect wasn't checked systematically, but donors' levels deeper than 0.1 eV were 0.3 eV from measured ones on average, and anion vacancies' 0.5 eV."}, "notes": ["Charges from −1 to −3 were calculated, in a supercell of 144 atoms whose images lie 10.1 Å apart. There, at one mean-value k-point, away from Γ, VASP relaxed twelve defect structures with PBEsol, and then, with r²SCAN, the best at each charge that the defect held. A relaxation stops, often at its first step in the second functional, once it is predicted to gain under 4 meV more in the first or 8 meV in the second, and that gain is counted. One that runs out of steps may have up to 50 meV left. The size correction (after Kumagai and Oba) uses a static permittivity of 27 to 52 by axis. Of two sites it is on the one that is lowest at a charge of −3, by 1.09 eV in PBEsol. Its other charges were started only there, and on another site its levels may differ.", "Only the nearest neighbours are listed, so longer bonds may be left out.", "In such a compound of Ta, HSE06's gap may be too wide as well as too narrow, and the levels' depths err with it.", "The remaining notes are on the crystal's structure and ground state.", "In a wide-gap oxide of Ti, V, Nb, Ta, Mo or W, the gap in r²SCAN is typically 0 to 15% below the measured edge of absorption, by our tests."], "caution": "Some of these results are doubtful; see the notes after them.", "structure": {"cell": {"a": 4.707, "b": 17.119, "c": 5.059}, "sites": [["Zn", "4c", 0, 0.1022, 0.25], ["Ta", "4c", 0, 0.444, 0.25], ["Ta", "4c", 0, 0.7802, 0.25], ["O", "8d", 0.2187, 0.4646, 0.5719], ["O", "8d", 0.2299, 0.1286, 0.5987], ["O", "8d", 0.239, 0.2106, 0.0738]], "relaxed_in": "r²SCAN", "starting_structure": "a measured one from the Crystallography Open Database"}, "values": {"host_band_gap_eV": 4.65, "stable_charges": null, "transition_levels": [{"charges": "0/-1", "above_valence_band_eV": null, "below_conduction_band_eV": null}, {"charges": "-1/-2", "above_valence_band_eV": null, "below_conduction_band_eV": null}, {"charges": "-2/-3", "above_valence_band_eV": 0.86, "below_conduction_band_eV": 3.79}]}, "ground_state": {"method": "r²SCAN", "program": "our DFT code", "energy_above_hull_meV_per_atom": 0, "magnetic_order": "none"}, "notes_on_the_results": {"notes": ["VASP then ran HSE06 on four of the defect's structures and on the perfect cell, with the atoms held. Those are the states that were stable in r²SCAN or might become so, and the hybrid hasn't tested any other charge. The valence-band top is the perfect cell's highest level, moved by r²SCAN's step from its k-point to the true top, and the gap of 4.7 eV is HSE06's by our DFT code. These values leave out spin–orbit coupling, which narrows the ground state's gap by 0.09 eV.", "As the Fermi level rises through the gap, the defect's charge seems to go from 0 to −1, then −2, then −3. (0/−1) isn't settled: at a charge of 0, a further hole may well be held like the one before it, but this method can't show by how much. (−1/−2) isn't settled: at a charge of −1, a further hole may well be held like the one before it, but this method can't show by how much. (−2/−3) lies 0.86 eV above the valence-band top and 3.79 eV below the conduction-band bottom. It isn't known whether the defect can turn positive.", "Counting from the valence-band top, the study from r²SCAN's energies, in the same gap, has (0/−2) not settled; (−2/−3) at 1.00 eV.", "At a charge of −3, it has 6 O at 2.04 to 2.13 Å, where Ta had 6 O at 1.93 to 2.05 Å. At a charge of −2, with one unpaired electron and 80% of the atoms' spin on one O, it has 6 O at 2.04 to 2.10 Å, where Ta had 6 O at 1.93 to 2.05 Å.", "At a charge of −1, HSE06 leaves a force of 0.9 eV/Å, net of any in the perfect cell, on an atom of a localised state that misses being stable by 0.33 eV, so that state might gain up to some tenths of an eV by relaxing.", "These further numbers aren't settled. By HSE06's own states, at −1, −2 and −3, (−1/−2) lies 0.27 eV inside the valence band. The energy of so spread a hole depends on the cell. At its one k-point, the perfect crystal's highest filled level lies 0.12 eV below the valence-band top, and the hole gains up to 0.08 eV by exchange with itself."]}, "run_times": {"this_property": ["Our DFT code, r²SCAN single point (36 atoms, 24 k-points): 17 s on 4 vCPUs (AMD EPYC).", "Our DFT code, HSE06 single point with band energies (36 atoms, 18 k-points, bands at 5 k-points): 3.6 min on 16 vCPUs (AMD EPYC).", "Our DFT code, r²SCAN single point with band energies (36 atoms, 50 k-points, bands at 4 k-points): 11 s on 16 vCPUs (AMD EPYC).", "Our DFT code, r²SCAN DFPT Γ-point phonons, permittivity and Born charges with their ground state (36 atoms, 24 k-points, further k-points of its own for the field's response): 2.3 min on 16 vCPUs (AMD EPYC).", "pydefect, finite-size charge corrections, 29 runs: 2 to 13 s each on 4 vCPUs, summing to 1.9 min.", "Its runs, timed or not, include those on the perfect crystal, and the semilocal search for the defect's structures."]}}